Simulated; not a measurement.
{"formula": "LuCoGa5", "space_group": "P4/mmm", "property": "phonon spectrum", "method": {"name": "harmonic phonons by finite displacements in r²SCAN", "program": "The DFT code for the forces and phonopy 4.13 for the interpolation, with our own scripts for the force constants and sums", "known_error": "In our tests on crystals that r²SCAN makes metals without moments, the entropy at 298 K was typically 2% from the measured one and at worst 13% too low (13 crystals), the highest optical frequency at Γ, without any longitudinal shift, typically 4% and at worst 14% (14), and the zone's boundary wasn't tested."}, "notes": ["The force constants are from frozen waves at 8 distinct wavevectors, on a superlattice that is at least 11 Å across.", "The electrons are smeared by 0.15 eV, which weakens any anomaly that comes from the Fermi surface.", "The sums over the modes are given whether or not the crystal survives to each temperature, and leave out anharmonicity, thermal expansion and the electrons' part.", "The k-points can move a metal's low modes far: in our tests a denser mesh raised one by half in one metal, and made a large imaginary one real in another.", "An instability that the Fermi surface causes between the calculated wavevectors could be missed, as could a weak one to a uniform strain.", "The Debye temperature is that of a Debye spectrum with the same mean frequency, and can lie far from the usual one, which rests on the sound waves.", "The dispersion's lines are in the reciprocal axes of the conventional cell, and run from Γ up to the wave that doubles the primitive cell. A point with * is interpolated, which is least sure for the lowest branches, and can make a real mode imaginary."], "values": {"has_imaginary_modes": false, "highest_frequency_cm-1": 268, "optical_frequencies_at_gamma_cm-1": [94, 94, 103, 103, 112, 123, 140, 140, 154, 185, 185, 190, 190, 215, 223, 234, 264, 264], "frequencies_at_zone_boundary_cm-1": {"A": [55, 63, 86, 86, 89, 107, 123, 133, 133, 133, 153, 163, 173, 189, 189, 195, 195, 235, 254, 260, 260], "M": [56, 68, 77, 92, 97, 97, 136, 136, 140, 151, 158, 167, 169, 174, 174, 210, 210, 224, 259, 259, 259], "Z": [61, 61, 64, 64, 100, 100, 102, 111, 112, 138, 153, 153, 168, 168, 206, 206, 209, 232, 236, 261, 261], "X": [77, 82, 83, 103, 104, 110, 111, 116, 128, 133, 143, 154, 162, 184, 185, 197, 210, 226, 240, 255, 264], "R": [89, 93, 98, 104, 104, 107, 109, 112, 121, 131, 149, 152, 156, 168, 197, 199, 217, 224, 237, 259, 261]}, "dispersion_cm-1": {"(ζ, 0, 0)": {"ζ = 0": [0, 0, 0, 94, 94, 103, 103, 112, 123, 140, 140, 154, 185, 185, 190, 190, 215, 223, 234, 264, 264], "ζ = 1/8*": [27, 28, 48, 91, 94, 104, 107, 110, 125, 137, 146, 150, 181, 181, 189, 190, 216, 226, 234, 263, 264], "ζ = 1/4*": [52, 52, 88, 88, 97, 106, 106, 116, 127, 131, 143, 160, 171, 176, 188, 189, 217, 232, 234, 260, 265], "ζ = 3/8*": [70, 71, 87, 101, 104, 104, 116, 118, 123, 129, 142, 160, 164, 185, 186, 186, 216, 230, 237, 257, 264], "ζ = 1/2": [77, 82, 83, 103, 104, 110, 111, 116, 128, 133, 143, 154, 162, 184, 185, 197, 210, 226, 240, 255, 264]}, "(ζ, ζ, 0)": {"ζ = 0": [0, 0, 0, 94, 94, 103, 103, 112, 123, 140, 140, 154, 185, 185, 190, 190, 215, 223, 234, 264, 264], "ζ = 1/8*": [37, 42, 66, 89, 94, 102, 109, 112, 126, 143, 144, 146, 175, 181, 187, 191, 218, 228, 235, 261, 266], "ζ = 1/4": [70, 71, 77, 96, 97, 102, 114, 125, 131, 137, 153, 155, 168, 176, 179, 185, 218, 235, 242, 257, 268], "ζ = 3/8*": [63, 75, 79, 95, 96, 104, 115, 135, 138, 151, 164, 168, 168, 171, 174, 189, 213, 232, 254, 258, 263], "ζ = 1/2": [56, 68, 77, 92, 97, 97, 136, 136, 140, 151, 158, 167, 169, 174, 174, 210, 210, 224, 259, 259, 259]}, "(0, 0, ζ)": {"ζ = 0": [0, 0, 0, 94, 94, 103, 103, 112, 123, 140, 140, 154, 185, 185, 190, 190, 215, 223, 234, 264, 264], "ζ = 1/8*": [17, 17, 30, 91, 91, 103, 103, 111, 125, 141, 141, 151, 180, 180, 194, 194, 214, 224, 235, 263, 263], "ζ = 1/4*": [34, 34, 59, 84, 84, 102, 102, 110, 130, 142, 146, 146, 175, 175, 200, 200, 212, 227, 236, 263, 263], "ζ = 3/8*": [49, 49, 75, 75, 85, 100, 100, 109, 128, 136, 151, 151, 170, 170, 204, 204, 210, 231, 236, 262, 262], "ζ = 1/2": [61, 61, 64, 64, 100, 100, 102, 111, 112, 138, 153, 153, 168, 168, 206, 206, 209, 232, 236, 261, 261]}}, "density_of_states": {"bin_width_cm-1": 20, "percent_of_modes": [0, 0, 1, 7, 14, 13, 10, 11, 12, 8, 5, 7, 6, 6]}, "mean_frequency_cm-1": 155, "mean_frequency_by_element_cm-1": {"Lu": 118, "Co": 211, "Ga": 151}, "debye_temperature_of_the_mean_frequency_K": 297, "widest_gap_cm-1": 0, "zero_point_energy_meV_per_atom": 28.8, "vibrational_free_energy_meV_per_atom": {"50 K": 28, "100 K": 24, "200 K": 4, "298 K": -27, "600 K": -165, "1000 K": -409}, "vibrational_entropy_J_per_K_mol_atoms": {"50 K": 3.4, "100 K": 11.9, "200 K": 25.7, "298 K": 34.9, "600 K": 51.9, "1000 K": 64.5}, "isochoric_heat_capacity_J_per_K_mol_atoms": {"50 K": 7.8, "100 K": 16.7, "200 K": 22.3, "298 K": 23.7, "600 K": 24.6, "1000 K": 24.8}, "isochoric_specific_heat_at_298_K_J_per_g_K": 0.284, "mean_on_site_force_constant_N_per_m": {"Lu": 161, "Co": 167, "Ga": 107}, "rms_displacement_along_one_axis_at_298_K_Å": {"Lu": 0.066, "Co": 0.071, "Ga": 0.088}, "rms_displacement_along_one_axis_at_0_K_Å": {"Lu": 0.03, "Co": 0.04, "Ga": 0.043}, "rms_displacement_by_axis_at_298_K_Å": {"Lu": {"c": 0.066, "perpendicular to c": 0.066}, "Co": {"c": 0.076, "perpendicular to c": 0.068}, "Ga": {"c": 0.083, "perpendicular to c": 0.09}}}, "measured": ["Measured: Debye temperature 344 K (calorimetric, T^3 term of heat capacity from earlier work)."], "structure": {"cell": {"a": 4.143, "c": 6.67}, "sites": [["Lu", "1a", 0, 0, 0], ["Co", "1b", 0, 0, 0.5], ["Ga", "1c", 0.5, 0.5, 0], ["Ga", "4i", 0, 0.5, 0.3085]], "relaxed_in": "r²SCAN", "starting_structure": "a calculated one from the Materials Project"}, "ground_state": {"method": "r²SCAN", "program": "dft", "energy_above_hull_meV_per_atom": 0, "magnetic_order": "none"}, "notes_on_the_results": {"notes": ["The zone's boundary is listed only where a wave doubles the cell. The softest mode there has 100% of its kinetic energy on Ga, and moves the atoms mostly perpendicular to c. Ga moves furthest.", "The spectrum has no gap wider than 6 cm⁻¹."]}, "run_times": {"this_property": ["r²SCAN single point (7 atoms, 864 k-points): 25 s on 4 vCPUs (Intel Xeon).", "r²SCAN single point, 31 runs: from 27 s (7 atoms, 864 k-points) to 5.5 min (28 atoms, 216 k-points) on 16 vCPUs, summing to 51 min.", "phonopy, phonon spectrum and thermal properties from given force constants (7 atoms): 1 s on 4 vCPUs (AMD EPYC).", "phonopy, phonon density of states from given force constants (7 atoms): 2 s on 4 vCPUs (AMD EPYC).", "phonopy, phonon dispersion from given force constants (7 atoms): 1 s on 4 vCPUs (AMD EPYC).", "Together these used 14 vCPU-hours."]}}